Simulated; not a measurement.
{"formula": "Pd2Pt9Ag", "space_group": "P4/mmm", "property": "relaxed structure and formation energy", "method": {"name": "r²SCAN", "program": "dft", "known_error": "On alloys and other crystals with few anions or none in our tests, it missed measured formation enthalpies by 0.05 eV per atom and volumes by 1.5% on average. Its competing phases and elements may have used any of our builds. Put on one zero, their energies agreed within 0.13 meV per atom in nine of ten, but about one magnetic run in fifty ended in another state."}, "notes": ["A learned potential took the relaxation's first steps, and DFT finished it. No distortion of lower symmetry was looked for, except any that an order of spins or orbitals brings, so the crystal may be unstable against one.", "The values with spin–orbit coupling rest on a further run, with no atom moved and the spins started along c. All the others leave it out.", "The hull is built from a list of measured and predicted phases of these elements, in the same method. Most of those were relaxed by a learned potential and then loosely by DFT, which in a few left the potential's cell as it was.", "In our tests the cohesive energies of 22 transition metals missed by 0.4 eV per atom on average, and a compound carries its elements' errors in proportion.", "The states at the Fermi level are averaged over about 0.1 eV.", "A label such as Pt1 counts that element's sites, in the structure's order.", "The formation energy is relative to fcc Pd (ferromagnetic in r²SCAN, unlike the real metal; the moments lower that metal by about 10 meV per Pd atom), fcc Pt and fcc Ag.", "Our list of phases has no other structure of this formula, so none was compared."], "caution": "Some of these results are doubtful; see the notes after them.", "structure": {"cell": {"a": 3.936, "c": 11.862}, "sites": [["Pd", "2g", 0, 0, 0.3354], ["Pt", "1c", 0.5, 0.5, 0], ["Pt", "2e", 0, 0.5, 0.5], ["Pt", "2h", 0.5, 0.5, 0.3339], ["Pt", "4i", 0, 0.5, 0.1691], ["Ag", "1a", 0, 0, 0]], "relaxed_in": "r²SCAN", "before_relaxation": {"source": "a calculated one from the Alexandria database", "space_group": "P4/mmm", "cell": {"a": 3.968, "c": 11.977}, "sites": [["Pd", "2g", 0, 0, 0.3351], ["Pt", "1c", 0.5, 0.5, 0], ["Pt", "2e", 0, 0.5, 0.5], ["Pt", "2h", 0.5, 0.5, 0.334], ["Pt", "4i", 0, 0.5, 0.1693], ["Ag", "1a", 0, 0, 0]]}}, "values": {"formation_energy_eV_per_atom": -0.016, "energy_above_hull_meV_per_atom": 17, "cohesive_energy_eV_per_atom": 5.2, "band_gap_eV": 0.0, "states_at_fermi_level_per_eV_per_atom": 1.41, "unenhanced_sommerfeld_coefficient_mJ_per_K2_per_mol_of_atoms": 3.33, "density_g_per_cm3": 18.77, "volume_Å3_per_atom": 15.31, "magnetic_order": "ferromagnetic", "kind_of_order_is_decided_in_this_method": false, "net_moment_μB_per_formula_unit": 1.26, "formation_energy_with_spin_orbit_eV_per_atom": -0.015, "band_gap_with_spin_orbit_eV": 0.0, "dimensions_of_bonding": 3, "is_polar": false, "nearest_neighbours_Å": {"Pd–Pt": 2.77, "Pt–Pt": 2.77, "Pt–Ag": 2.78}, "neighbours": {"Pd": "12 Pt (4 at 2.77, 4 at 2.78 and 4 at 2.79 Å) [cuboctahedron]", "Pt1": "4 Ag at 2.78 Å and 8 Pt at 2.81 Å [cuboctahedron]", "Pt2": "4 Pd at 2.77 Å and 8 Pt at 2.78 Å [cuboctahedron]", "Pt3": "8 Pt (4 at 2.77 and 4 at 2.78 Å) and 4 Pd at 2.78 Å [cuboctahedron]", "Pt4": "8 Pt (2 at 2.77, 4 at 2.78 and 2 at 2.81 Å), 2 Pd at 2.79 Å and 2 Ag at 2.81 Å [cuboctahedron]", "Ag": "12 Pt (4 at 2.78 and 8 at 2.81 Å) [cuboctahedron]"}, "shortest_distances_of_other_pairs_Å": {"Pd–Pd": 3.91, "Ag–Ag": 3.94, "Pd–Ag": 3.98}, "lowest_mixture_of_other_formulas": [{"formula": "PdPt3", "space_group": "Cmmm", "share_of_atoms": 0.667, "formation_energy_eV_per_atom": -0.03, "structure_is_from": "Alexandria"}, {"formula": "PtAg", "space_group": "R-3m", "share_of_atoms": 0.167, "formation_energy_eV_per_atom": -0.082, "structure_is_from": "the Materials Project"}, {"formula": "Pt", "share_of_atoms": 0.167}], "energy_above_that_mixture_meV_per_atom": 17}, "notes_on_the_results": {"notes": ["The magnetic order is undecided, since the lowest states are too close to rank with confidence. DFT often gives a metal weak moments that the real one lacks, so this one's may not be real.", "Its states at the Fermi level have no value with spin–orbit coupling, since the ground state and the further runs with it and without it don't all have the same net moment, which may or may not be the coupling's doing.", "The moments vanish in a run with spin–orbit coupling, so the magnetic order that is given may exist only without it."]}, "run_times": {"relaxation_and_ground_state": ["The learned potential PET-MAD, first guess at the structure, which DFT may not use (12 atoms): 11 s on 4 vCPUs (Intel Xeon).", "r²SCAN single point, 17 runs (12 atoms): from 17 s (243 k-points, light settings) to 59 s (243 k-points, spin-polarised, light settings) on 4 vCPUs (Intel Xeon), summing to 10 min.", "r²SCAN single point, 15 runs (spin-polarised): from 11 s (12 atoms, 243 k-points, light settings) to 1.8 min (24 atoms, 100 k-points, light settings) on 16 vCPUs (Intel Xeon), summing to 12 min.", "r²SCAN relaxation (12 atoms, 196 k-points, 5 steps): 13 s on 16 vCPUs (Intel Xeon).", "r²SCAN single point with band energies (12 atoms, 648 k-points, bands at 126 k-points, spin-polarised): 47 s on 16 vCPUs (Intel Xeon).", "r²SCAN single point with density of states (12 atoms, 128 k-points, 1,024-point k-mesh for the density of states, spin-polarised): 26 s on 16 vCPUs (Intel Xeon).", "r²SCAN+SOC single point with density of states, 2 runs (12 atoms, 128 k-points, 1,024-point k-mesh for the density of states): 68 s to 1.8 min each on 16 vCPUs (Intel Xeon).", "r²SCAN+SOC single point with density of states (12 atoms, 128 k-points, 1,024-point k-mesh for the density of states): 14 min on 16 vCPUs (Intel Xeon).", "Together these used 8.7 vCPU-hours."]}}